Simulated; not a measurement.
{"formula": "Ba2Au3GaGe4", "space_group": "P-4m2", "property": "plasma frequency and Fermi velocity", "method": {"name": "r²SCAN", "program": "The DFT code and BoltzTraP2 26.3.1", "known_error": "In our tests on 28 metals, its plasma frequencies missed the measured ones by 13% in the median and were mostly too high, most of all in the magnets Fe and FeSn, at 1.7 and 2.6 times the measured."}, "notes": ["BoltzTraP2 interpolated the bands from 228 irreducible k-points. The sums over the Fermi surface are at 300 K, without spin–orbit coupling. The plasma frequency is Drude's, unscreened. All electrons are taken to have one mean free path λ, which isn't calculated. Correlations that make electrons heavier are left out."], "values": {"plasma_frequency_eV": 3.68, "rms_fermi_velocity_1e5_m_per_s": 5.61, "resistivity_times_mean_free_path_1e-16_ohm_m2": 22.1, "lowest_plasma_frequency_eV": 2.18, "highest_plasma_frequency_eV": 4.24, "resistivity_times_mean_free_path_along_best_axis_1e-16_ohm_m2": 17.2, "resistivity_times_mean_free_path_along_worst_axis_1e-16_ohm_m2": 52.7}, "structure": {"cell": {"a": 4.615, "c": 10.651}, "sites": [["Ba", "2g", 0, 0.5, 0.2497], ["Au", "1a", 0, 0, 0], ["Au", "2g", 0, 0.5, 0.6229], ["Ga", "1b", 0.5, 0.5, 0], ["Ge", "1c", 0.5, 0.5, 0.5], ["Ge", "1d", 0, 0, 0.5], ["Ge", "2g", 0, 0.5, 0.8699]], "relaxed_in": "r²SCAN", "starting_structure": "a calculated one from the Alexandria database"}, "ground_state": {"method": "r²SCAN", "program": "dft", "energy_above_hull_meV_per_atom": 16, "magnetic_order": "none"}, "notes_on_the_results": {"notes": ["The plasma frequency is 4.24 eV in the ab plane and 2.18 along c, with a root mean square of 3.68. On their own k-mesh, these sums have 0.37 states per eV and atom at the Fermi level.", "The resistivity times λ is 17.2 × 10⁻¹⁶ Ω m² in the ab plane and 52.7 along c, with a harmonic mean of 22.1."]}, "run_times": {"this_property": ["r²SCAN single point with band energies (10 atoms, 196 k-points, bands at 40 k-points): 32 s on 4 vCPUs (AMD EPYC).", "r²SCAN single point with band energies, 4 runs (10 atoms, 196 k-points): from 15 s (bands at 105 k-points) to 38 s (bands at 320 k-points) on 16 vCPUs (AMD EPYC), summing to 1.8 min.", "BoltzTraP2, band interpolation and Boltzmann transport, 3 runs (10 atoms): from 4 s (5 bands, 40 irreducible k-points) to 7 s (6 bands, 228 irreducible k-points) on 4 vCPUs (AMD EPYC), summing to 17 s.", "Together these used 33 vCPU-minutes."]}}